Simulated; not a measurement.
{"formula": "CrS2", "space_group": "P6_3/mmc", "property": "relaxed structure and formation energy", "method": {"name": "r²SCAN+rVV10", "program": "dft", "known_error": "On layered crystals in our tests, it missed measured formation enthalpies by 0.08 eV per atom and volumes by 1.9% on average. Its competing phases and elements may have used any of our builds. Put on one zero, their energies agreed within 0.13 meV per atom in nine of ten, but about one magnetic run in fifty ended in another state."}, "notes": ["The hull is built from a list of measured and predicted phases of these elements, in the same method. Most of those were relaxed by a learned potential and then loosely by DFT, which in a few left the potential's cell as it was.", "In our tests the cohesive energies of 22 transition metals missed by 0.4 eV per atom on average, and a compound carries its elements' errors in proportion.", "The formation energy is relative to antiferromagnetic bcc Cr and orthorhombic S₈.", "Its gap is called direct or indirect in the zone of the magnetic cell, which is 4 times as large as the crystal's primitive cell and folds its bands.", "Without a U, the gap in r²SCAN+rVV10 of a compound with moments on an open d shell can be several times too narrow.", "r²SCAN+rVV10 can choose the wrong magnetic order, or give one to a crystal that really has none."], "caution": "Some of these results are doubtful; see the notes after them.", "structure": {"cell": {"a": 3.108, "c": 12.151}, "sites": [["Cr", "2c", "1/3", "2/3", 0.25], ["S", "4f", "1/3", "2/3", 0.6304]], "relaxed_in": "r²SCAN+rVV10", "before_relaxation": {"source": "a guess, made by putting other elements into a known structure and scaling its cell", "space_group": "P6_3/mmc", "cell": {"a": 3.236, "c": 12.583}, "sites": [["Cr", "2c", "1/3", "2/3", 0.25], ["S", "4f", "1/3", "2/3", 0.623]]}}, "values": {"formation_energy_eV_per_atom": -0.706, "energy_above_hull_meV_per_atom": 177, "cohesive_energy_eV_per_atom": 4.01, "band_gap_eV": 0.7, "gap_is_direct": false, "least_direct_gap_eV": 0.81, "density_g_per_cm3": 3.79, "volume_Å3_per_atom": 16.94, "magnetic_order": "antiferromagnetic", "kind_of_order_is_decided_in_this_method": true, "net_moment_μB_per_formula_unit": 0.0, "dimensions_of_bonding": 2, "is_polar": false, "nearest_neighbours_Å": {"Cr–S": 2.31}, "neighbours": {"Cr": "6 S at 2.31 Å [CrS₆ trigonal prism]", "S": "3 Cr at 2.31 Å"}, "shortest_distances_of_other_pairs_Å": {"Cr–Cr": 3.11}, "lowest_mixture_of_other_formulas": [{"formula": "Cr2S3", "space_group": "R-3", "share_of_atoms": 0.833, "formation_energy_eV_per_atom": -1.059, "structure_is_from": "the Materials Project"}, {"formula": "S", "share_of_atoms": 0.167}], "energy_above_that_mixture_meV_per_atom": 177}, "notes_on_the_results": {"notes": ["DFT reaches this structure both by itself and after a learned potential has taken the relaxation's first steps. No distortion of lower symmetry was looked for, except any that an order of spins or orbitals brings, so the crystal may be unstable against one.", "Through its 6 S, Cr shares edges with 6 Cr.", "The strongest bonds, judged by their lengths, form layers, and the shortest contact between those is S–S at 3.64 Å.", "Another structure of this formula, one from the Materials Project in space group P-3m1, lies 56 meV per atom below the crystal. That structure has a formation energy of −0.762 eV per atom and 17.2 Å³ per atom, and is listed with 3 atoms in its primitive cell. On its own mesh of k-points, that structure's gap is zero in r²SCAN+rVV10 (a full calculation may find another magnetic order, and a gap that differs by about 1 eV).", "A non-collinear magnetic order, of which none was calculated, is likely to be lower.", "In its magnetic order, a distortion strains the crystal by up to 0.4%, which is averaged out in the structure that is given."]}, "run_times": {"relaxation_and_ground_state": ["The learned potential PET-OMat, first guess at the structure, which DFT may not use (6 atoms): 12 s on 4 vCPUs (AMD EPYC).", "r²SCAN+rVV10 single point, 28 runs: from 6 s (6 atoms, 128 k-points, spin-polarised, light settings) to 15 s (6 atoms, 363 k-points, spin-polarised, light settings) on 4 vCPUs (Intel Xeon), summing to 4.7 min.", "r²SCAN+rVV10 single point, 20 runs (spin-polarised, light settings): from 4 s (12 atoms, 242 k-points) to 12 s (24 atoms, 144 k-points) on 16 vCPUs, summing to 2.4 min.", "r²SCAN+rVV10 relaxation, 5 runs (6 atoms): from 7 s (432 k-points, 2 steps) to 23 s (300 k-points, 8 steps) on 4 vCPUs (Intel Xeon), summing to 74 s.", "r²SCAN+rVV10 relaxation, 18 runs (spin-polarised): from 6 s (6 atoms, 243 k-points, 6 steps) to 33 s (6 atoms, 1,125 k-points, 6 steps) on 16 vCPUs, summing to 4.4 min.", "r²SCAN+rVV10 single point with band energies, 3 runs (24 atoms, 108 k-points, spin-polarised): from 12 s (bands at 10 k-points) to 99 s (bands at 88 k-points) on 16 vCPUs, summing to 2.8 min.", "Together these used 3.0 vCPU-hours."]}}